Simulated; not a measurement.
{"formula": "C14H11ClN4O2S", "space_group": "P-1", "property": "Bader charges", "method": {"name": "r²SCAN+rVV10, with Bader's analysis of the density", "program": "our DFT code", "known_error": "In our tests on over 100 crystals, our DFT code's and VASP's mean charges of an element differed by 0.01 e in the median, and by about 0.3 e at most, in perchlorates, where our DFT code's match a calculation with all the electrons."}, "notes": ["Sites are numbered by element in the order of the structure's list, and are given only where an element's atoms differ by 0.05 e or more.", "A Bader charge is not an oxidation state: in a salt it's usually smaller, and in an alloy it also counts how the atoms share the space.", "Our own script averages the atoms' charges, and gives any maximum of the density on a bond between two like atoms of a non-metal or metalloid to those atoms.", "The remaining notes are on the crystal's structure and ground state.", "In a crystal of molecules, the gap in r²SCAN+rVV10 was typically 35 to 45% narrower than by G₀W₀ in our tests."], "structure": {"cell": {"a": 7.63, "b": 9.041, "c": 11.112, "alpha": 98.13, "beta": 94.86, "gamma": 115.12}, "sites": [["C", "2i", 0.0477, 0.0287, 0.2821], ["C", "2i", 0.0843, 0.2685, 0.431], ["C", "2i", 0.1123, 0.8101, 0.5614], ["C", "2i", 0.1484, 0.051, 0.7085], ["C", "2i", 0.1505, 0.5558, 0.8627], ["C", "2i", 0.165, 0.1881, 0.3522], ["C", "2i", 0.1515, 0.7075, 0.8601], ["C", "2i", 0.2324, 0.9721, 0.6302], ["C", "2i", 0.2302, 0.5248, 0.9707], ["C", "2i", 0.2348, 0.8355, 0.9651], ["C", "2i", 0.3061, 0.3561, 0.0772], ["C", "2i", 0.3089, 0.6553, 0.0772], ["C", "2i", 0.3128, 0.8115, 0.0723], ["C", "2i", 0.3766, 0.4837, 0.1856], ["H", "2i", 0.1097, 0.967, 0.2205], ["H", "2i", 0.0924, 0.729, 0.776], ["H", "2i", 0.1776, 0.7471, 0.5035], ["H", "2i", 0.1751, 0.393, 0.4842], ["H", "2i", 0.2382, 0.1747, 0.763], ["H", "2i", 0.2368, 0.9551, 0.9598], ["H", "2i", 0.3129, 0.2391, 0.079], ["H", "2i", 0.3777, 0.9104, 0.1531], ["H", "2i", 0.5094, 0.161, 0.6787], ["H", "2i", 0.4906, 0.9807, 0.5894], ["H", "2i", 0.484, 0.5603, 0.3701], ["O", "2i", 0.4552, 0.1862, 0.249], ["O", "2i", 0.4704, 0.6559, 0.5367], ["N", "2i", 0.2345, 0.3769, 0.9732], ["N", "2i", 0.3795, 0.6297, 0.1844], ["N", "2i", 0.4246, 0.0517, 0.619], ["N", "2i", 0.4531, 0.4655, 0.2973], ["S", "2i", 0.4124, 0.2877, 0.3421], ["Cl", "2i", 0.0539, 0.4016, 0.7316]], "relaxed_in": "r²SCAN+rVV10", "starting_structure": "a measured one from the Crystallography Open Database"}, "values": {"mean_charges_e": {"C": 0.22, "H": 0.19, "O": -1.39, "N": -1.32, "S": 3.12, "Cl": -0.23}, "charges_of_unlike_sites_e": {"C1": -0.02, "C2": -0.03, "C3": -0.02, "C4": -0.02, "C5": 0.05, "C6": -0.23, "C7": 0.04, "C8": 0.51, "C9": 0.55, "C10": -0.02, "C11": 0.65, "C12": 0.52, "C13": -0.02, "C14": 1.08, "H1": 0.09, "H2": 0.09, "H3": 0.07, "H4": 0.1, "H5": 0.09, "H6": 0.06, "H7": 0.1, "H8": 0.1, "H9": 0.47, "H10": 0.43, "H11": 0.5, "N1": -1.25, "N2": -1.3, "N3": -1.28, "N4": -1.43}, "mean_basin_volumes_Å3": {"C": 10.1, "H": 5.5, "O": 17.4, "N": 15.1, "S": 5.8, "Cl": 29.6}}, "ground_state": {"method": "r²SCAN+rVV10", "program": "our DFT code", "energy_above_hull_meV_per_atom": 272, "magnetic_order": "none"}, "notes_on_the_results": {"notes": ["The remaining notes are on the crystal's structure and ground state.", "Its volume ends 6% smaller than in the measured structure from which it began. The calculation leaves out thermal and zero-point expansion."]}, "run_times": {"this_property": ["Our DFT code, r²SCAN+rVV10 single point with Bader charges (66 atoms, 60 k-points): 28 s on 16 vCPUs (AMD EPYC)."]}}